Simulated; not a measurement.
{"formula": "V4O7F5", "space_group": "P1", "property": "effective masses", "method": {"name": "r²SCAN+U without spin–orbit coupling or phonons, as the bare bands' conductivity masses, averaged over each edge's carriers at 300 K", "program": "The DFT code and BoltzTraP2 26.3.1"}, "notes": ["A carrier's mass is the harmonic mean over directions.", "The distance to the next band is the least at one k-point, among the states within 0.1 eV of the edge.", "The moments are held in their order, which a real crystal may have lost at 300 K. Another order, even of nearly the same energy, can halve or double a heavy mass.", "Values are capped at 50 mₑ. A heavier mass is only rough, and the interpolation's noise can make it far too light.", "These masses can depend strongly on the U, and with the same U two codes differed by a quarter in one of our tests. Real carriers in such a crystal may hop as small polarons, which are left out.", "The remaining notes are on the crystal's structure and ground state.", "r²SCAN+U can choose the wrong magnetic order, or give one to a crystal that really has none.", "A U can give moments to a compound with one d electron that really has none, as it does the metal SrVO₃, and VO₂, whose ions really pair."], "caution": "Some of these results are doubtful; see the notes after them.", "structure": {"cell": {"a": 5.148, "b": 5.251, "c": 8.936, "alpha": 72.91, "beta": 90.06, "gamma": 61.37}, "sites": [["V", "1a", 0, 0, 0], ["V", "1a", 0.2091, 0.4792, 0.7506], ["V", "1a", 0.4517, 0.9634, 0.5052], ["V", "1a", 0.7478, 0.4568, 0.2634], ["O", "1a", 0.1032, 0.2657, 0.3568], ["O", "1a", 0.1027, 0.2623, 0.9322], ["O", "1a", 0.1437, 0.774, 0.8975], ["O", "1a", 0.2545, 0.2643, 0.646], ["O", "1a", 0.3068, 0.7564, 0.6053], ["O", "1a", 0.6392, 0.7778, 0.3905], ["O", "1a", 0.7495, 0.2635, 0.1524], ["F", "1a", 0.277, 0.7589, 0.1864], ["F", "1a", 0.602, 0.2807, 0.4309], ["F", "1a", 0.6152, 0.2565, 0.8666], ["F", "1a", 0.7683, 0.7691, 0.1082], ["F", "1a", 0.7858, 0.7835, 0.6757]], "relaxed_in": "r²SCAN+U (U = 1 eV on V)", "starting_structure": "a calculated one from the Materials Project"}, "values": {"electron_mass_mₑ": 11, "electron_masses_by_direction_mₑ": {"at 10° from the normal to the bc plane": 6.7, "at 30° from the normal to the ac plane": 10, "along [011]": 29}, "electron_density_of_states_mass_mₑ": 7.5, "effective_density_of_conduction_states_at_300_K_per_cm3": 5.1e+20, "distance_to_the_next_conduction_band_of_its_spin_eV": 0.03, "hole_mass_mₑ": 37, "hole_masses_by_direction_mₑ": {"at 13° from a": 17, "at 22° from [1−11]": "over 50", "at 18° from [1−1−1]": "over 50"}, "hole_density_of_states_mass_mₑ": 20, "effective_density_of_valence_states_at_300_K_per_cm3": 2.2e+21, "distance_to_the_next_valence_band_of_its_spin_eV": 1.08}, "ground_state": {"method": "r²SCAN+U", "program": "dft", "energy_above_hull_meV_per_atom": 15, "magnetic_order": "antiferromagnetic"}, "notes_on_the_results": {"notes": ["Holes: 16.7 mₑ at 13° from a, 53 at 22° from [1−11] and 280 at 18° from [1−1−1], with a harmonic mean of 36.5. Their density-of-states mass, with all bands and valleys, is 19.7 mₑ. At the edge's own wavevector, the next band of its spin lies 1.14 eV lower. Among the states within 0.1 eV of the edge, that vertical distance falls to about 1.08 eV.", "The gap of these bands, 1.46 eV, is well under HSE06's, 2.71, but HSE06 can overstate the gaps of such compounds, so either may be the nearer.", "The magnetic cell is twice as large as the crystal's primitive cell. That folds the bands, so the next band can be the same one, brought from another wavevector."], "on_the_method": {"known_error": "We have no test on magnets or on bands as narrow as its electrons' and holes', whose masses depend strongly on the functional and the U, and whose real carriers often hop as small polarons."}}, "run_times": {"this_property": ["r²SCAN+U single point with band energies, 5 runs (32 atoms, 112 k-points, spin-polarised): from 73 s (bands at 1 k-point) to 6.0 min (bands at 320 k-points) on 16 vCPUs (Intel Xeon), summing to 20 min.", "BoltzTraP2, band interpolation and Boltzmann transport (32 atoms, 14 bands, 328 irreducible k-points): 4 s on 4 vCPUs (AMD EPYC).", "Together these used 5.4 vCPU-hours."]}}